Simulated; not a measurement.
{"formula": "RhPO4", "space_group": "Imma", "property": "vacancy", "of": {"defect": "Rh vacancy", "site": ["Rh", "8g", 0.25, 0.1314, 0.25], "charge": 0}, "method": {"name": "r²SCAN supercell, relaxed in a fixed cell", "program": "dft", "known_error": "In 25 pure metals the vacancy's energy was 0.3 eV from the measured one on average and up to 1.1 eV off, and five vacancies other than O's in compounds with a gap were 0.2 to 1.1 eV too low; no alloy or metallic compound was checked, and of magnetic compounds only two oxides, whose O vacancies were 0.3 and 0.9 eV too high."}, "notes": ["It is in a supercell of 108 atoms that repeats every 10.4 Å.", "In the compound the chemical potential of Rh is at most its element's, and wherever it is lower, the vacancy costs less by as much.", "Only the neutral defect was calculated, though in a crystal with a gap a charged one may cost less.", "An element's sites are numbered in the order in which the structure lists them.", "The remaining notes are on the crystal's structure and ground state.", "In our tests on compounds of Rh, Ir, Pd, Pt or Au with oxygen or a halogen, the gap in r²SCAN was typically 30 to 50% narrower than HSE06's, which may itself be too wide."], "caution": "Some of these results are doubtful; see the notes after them.", "structure": {"cell": {"a": 10.419, "b": 13.165, "c": 6.413}, "sites": [["Rh", "4a", 0, 0, 0], ["Rh", "8g", 0.25, 0.1314, 0.25], ["P", "4e", 0, 0.25, 0.0808], ["P", "8g", 0.25, 0.5758, 0.25], ["O", "8h", 0, 0.1535, 0.9522], ["O", "8i", 0.1223, 0.25, 0.2267], ["O", "16j", 0.1373, 0.0069, 0.2223], ["O", "16j", 0.2243, 0.1386, 0.5604]], "relaxed_in": "r²SCAN", "starting_structure": "a calculated one from the Materials Project"}, "values": {"formation_energy_with_its_atom_put_in_its_element_eV": 4.27, "the_same_with_no_atom_moved_eV": 5.47, "element_as": "fcc Rh (space group Fm-3m)", "change_of_net_moment_muB": 3.0}, "ground_state": {"method": "r²SCAN", "program": "dft", "energy_above_hull_meV_per_atom": 0, "magnetic_order": "none"}, "notes_on_the_results": {"notes": ["Of the sites that DFT relaxed, the cheapest is Rh2.", "Relaxing moves the nearest atoms: 6 O by 0.01 to 0.19 Å outwards.", "The crystal's gap in r²SCAN is 1.51 eV, and the vacancy leaves 3.0 empty states about 0.2 eV above the valence band.", "Many real oxides, nitrides and halides trap a hole on one or two anions beside a cation's vacancy, and a functional without exact exchange tends to spread it. So such a vacancy's empty levels may lie much deeper in the gap, and nothing here shows that it is a shallow acceptor.", "A learned potential (PET-OMat) gave DFT its first guesses, and found no other low minimum by pushing the atoms around this vacancy. 13 further starting structures for DFT had a new bond between two of the vacancy's anions, or one anion moved into the empty site. Those gave no clearly lower form. Also relaxed: Rh1, 0.04 eV higher (its largest move is O's 0.15 Å)."]}, "run_times": {"this_property": ["The learned potential PET-OMat, relaxations of a supercell with a vacancy (107 atoms, 2 defect positions): 3.7 min on 16 vCPUs (AMD EPYC).", "r²SCAN relaxation in a fixed cell, 31 runs (9 k-points): from 26 s (107 atoms, 5 steps) to 3.8 min (107 atoms, 21 steps) on 16 vCPUs (AMD EPYC), summing to 52 min.", "r²SCAN single point, 64 runs (107 atoms, spin-polarised): from 33 s to 2.5 min (both of those: 9 k-points) on 16 vCPUs (AMD EPYC), summing to 91 min.", "r²SCAN single point, 2 runs (36 atoms): 17 s (3×3×3 k-mesh) and 20 s (48 k-points) on 4 vCPUs (AMD EPYC).", "Together these used 39 vCPU-hours.", "Its runs, timed or not, include those on the perfect crystal, but not any shared ones behind its element's energy."]}}